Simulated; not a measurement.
{"material": "amorphous Si₀.₈Ge₀.₂O₁.₇₁N₀.₁₉ on 4H-SiC", "family": "amorphous insulators on GaN and silicon carbide", "design": {"channel": "4H-SiC", "host": "Si", "guest": "Ge", "share": 0.2, "nitrogen": 0.1}, "what": "one periodic stack of amorphous Si₀.₈Ge₀.₂O₁.₇₁N₀.₁₉ and 4H-SiC(0001), with two interfaces", "formula": "C120Ge7H24N8O70Si148", "method": "Quenched from the melt with the learned potential PET-MAD, and partly relaxed in r²SCAN with the channel's inner planes held. The barriers use this stack's line-up, HSE06 edges for the channel, and dielectric-dependent PBE0 edges for the vibrating glass. The channel is two mirrored halves, whose backs are capped with hydrogen and face each other across a gap.", "check_against_measurements": {"summary": "Barriers for holes were compared with 18 photoemission values from three groups, mostly of simple oxides on GaN. A change of insulator within one group's values was 0.63 eV off, against 1.03 eV for predicting no change, but among the metal oxides alone it was hardly better than predicting no change. Barriers for electrons failed the same check (1.6 eV off, no better than no change), and oxynitrides, the interface's own dipole and the other properties are unchecked.", "properties": {"barrier for holes": {"bar": "missed, with an error in a change of 0.63 eV, where 0.5 was allowed and predicting no change gives 1.03", "least_change_taken_as_resolved": "0.65 eV"}}, "failed": {"barrier for electrons": "an error in a change of 1.63 eV, against a bar of 0.50 and 1.60 for predicting no change"}}, "known_limit": "Against 12 measured cases on GaN and SiC, ten of this method's conduction edges were within about 0.8 eV, as often high as low. MgO's was about 3 eV too low, and that of an oxide of Al and Ti 1.5 eV too high. So a change in the barrier for electrons between insulators was no better than predicting none.", "caveats": ["By our own rule, a cell is partly crystallised if its cations' strongest Bragg peak is over half a perfect crystal's. Glassy ones have 0.15 to 0.4 of it, and some lie between.", "The hybrid's gaps of these glasses can miss those of real films by about 2 eV either way. Silica's is 9.9 eV against a measured 8.9 (Afanas'ev and Stesmans, 2000), and MgO's barriers on GaN are 2.3 eV for holes and 0.1 for electrons, against a measured 1.2 and 2.8 (Supardan and colleagues, 2019)."], "against_photoemission": "This very pair wasn't compared. In the check's SiO₂ on 4H-SiC, the insulator's conduction edge over the channel's valence edge is 0.13 eV above one group's measured value, and the barrier for holes is 0.88 eV above one group's measured value. Nitrogen moves the valence edge, and this design may miss by another amount.", "quench_ps": 13.8, "partly_crystallised": false, "strongest_bragg_peak_of_the_cations": 0.224, "barriers_ev": {"electrons": 1.16, "holes": 3.217}, "r2scan_gap_at_one_k_point_ev": 2.116, "largest_force_left_ev_angstrom": 0.429, "structure_from_learned_potential": {"lattice_angstrom": [[9.228, 5.328, 0.0], [-9.228, 5.328, 0.0], [0.0, 0.0, 44.794]], "sites_fractional": [["Si", 0.9962, 0.5013, 0.6111], ["Si", 0.1576, 0.8282, 0.6125], ["Si", 0.9986, 0.0004, 0.6104], ["Si", 0.1626, 0.3281, 0.6106], ["Si", 0.3235, 0.6611, 0.6109], ["Si", 0.3324, 0.1657, 0.6095], ["Si", 0.4928, 0.5043, 0.6133], ["Si", 0.6671, 0.8382, 0.6119], ["Si", 0.4949, 0.9988, 0.6113], ["Si", 0.6606, 0.3321, 0.6122], ["Si", 0.8301, 0.6658, 0.6112], ["Si", 0.8291, 0.1731, 0.6145], ["C", 0.1626, 0.6666, 0.5969], ["C", 0.3273, 0.9952, 0.5975], ["C", 0.1657, 0.1649, 0.5964], ["C", 0.3276, 0.4973, 0.5971], ["C", 0.4957, 0.8313, 0.5988], ["C", 0.4978, 0.3384, 0.5981], ["C", 0.6629, 0.668, 0.5989], ["C", 0.8322, 0.0061, 0.5986], ["C", 0.6631, 0.1665, 0.598], ["C", 0.827, 0.4969, 0.5974], ["C", 0.9956, 0.833, 0.597], ["C", 0.9967, 0.3333, 0.5987], ["Si", 0.166, 0.6668, 0.5553], ["Si", 0.3318, 0.9984, 0.5555], ["Si", 0.1667, 0.1663, 0.5549], ["Si", 0.3324, 0.4992, 0.5554], ["Si", 0.4992, 0.8331, 0.5559], ["Si", 0.5001, 0.3352, 0.5557], ["Si", 0.6659, 0.6667, 0.5561], ["Si", 0.833, 0.0017, 0.556], ["Si", 0.6667, 0.1669, 0.5558], ["Si", 0.8318, 0.499, 0.5556], ["Si", 0.9996, 0.8333, 0.5554], ["Si", 0.9989, 0.333, 0.556], ["C", 0.1667, 0.5, 0.5416], ["C", 0.3333, 0.8333, 0.5416], ["C", 0.1667, 1.0, 0.5416], ["C", 0.3333, 0.3333, 0.5416], ["C", 0.5, 0.6667, 0.5416], ["C", 0.5, 0.1667, 0.5416], ["C", 0.6667, 0.5, 0.5416], ["C", 0.8333, 0.8333, 0.5416], ["C", 0.6667, 1.0, 0.5416], ["C", 0.8333, 0.3333, 0.5416], ["C", 0.0, 0.6667, 0.5416], ["C", 0.0, 0.1667, 0.5416], ["Si", 0.1667, 0.5, 0.4994], ["Si", 0.3333, 0.8333, 0.4994], ["Si", 0.1667, 1.0, 0.4994], ["Si", 0.3333, 0.3333, 0.4994], ["Si", 0.5, 0.6667, 0.4994], ["Si", 0.5, 0.1667, 0.4994], ["Si", 0.6667, 0.5, 0.4994], ["Si", 0.8333, 0.8333, 0.4994], ["Si", 0.6667, 1.0, 0.4994], ["Si", 0.8333, 0.3333, 0.4994], ["Si", 0.0, 0.6667, 0.4994], ["Si", 0.0, 0.1667, 0.4994], ["C", 0.1667, 0.6667, 0.4853], ["C", 0.3333, 0.0, 0.4853], ["C", 0.1667, 0.1667, 0.4853], ["C", 0.3333, 0.5, 0.4853], ["C", 0.5, 0.8333, 0.4853], ["C", 0.5, 0.3333, 0.4853], ["C", 0.6667, 0.6667, 0.4853], ["C", 0.8333, 0.0, 0.4853], ["C", 0.6667, 0.1667, 0.4853], ["C", 0.8333, 0.5, 0.4853], ["C", 0.0, 0.8333, 0.4853], ["C", 0.0, 0.3333, 0.4853], ["Si", 0.1667, 0.6667, 0.4431], ["Si", 0.3333, 0.0, 0.4431], ["Si", 0.1667, 0.1667, 0.4431], ["Si", 0.3333, 0.5, 0.4431], ["Si", 0.5, 0.8333, 0.4431], ["Si", 0.5, 0.3333, 0.4431], ["Si", 0.6667, 0.6667, 0.4431], ["Si", 0.8333, 0.0, 0.4431], ["Si", 0.6667, 0.1667, 0.4431], ["Si", 0.8333, 0.5, 0.4431], ["Si", 0.0, 0.8333, 0.4431], ["Si", 0.0, 0.3333, 0.4431], ["C", 1.0, 0.5, 0.4292], ["C", 0.1667, 0.8333, 0.4292], ["C", 0.0, 0.0, 0.4292], ["C", 0.1667, 0.3333, 0.4292], ["C", 0.3333, 0.6667, 0.4292], ["C", 0.3333, 0.1667, 0.4292], ["C", 0.5, 0.5, 0.4292], ["C", 0.6667, 0.8333, 0.4292], ["C", 0.5, 1.0, 0.4292], ["C", 0.6667, 0.3333, 0.4292], ["C", 0.8333, 0.6667, 0.4292], ["C", 0.8333, 0.1667, 0.4292], ["Si", 1.0, 0.5, 0.3869], ["Si", 0.1667, 0.8333, 0.3869], ["Si", 0.0, 0.0, 0.3869], ["Si", 0.1667, 0.3333, 0.3869], ["Si", 0.3333, 0.6667, 0.3869], ["Si", 0.3333, 0.1667, 0.3869], ["Si", 0.5, 0.5, 0.3869], ["Si", 0.6667, 0.8333, 0.3869], ["Si", 0.5, 1.0, 0.3869], ["Si", 0.6667, 0.3333, 0.3869], ["Si", 0.8333, 0.6667, 0.3869], ["Si", 0.8333, 0.1667, 0.3869], ["C", 0.1667, 0.6667, 0.3729], ["C", 0.3333, 0.0, 0.3729], ["C", 0.1667, 0.1667, 0.3729], ["C", 0.3333, 0.5, 0.3729], ["C", 0.5, 0.8333, 0.3729], ["C", 0.5, 0.3333, 0.3729], ["C", 0.6667, 0.6667, 0.3729], ["C", 0.8333, 0.0, 0.3729], ["C", 0.6667, 0.1667, 0.3729], ["C", 0.8333, 0.5, 0.3729], ["C", 0.0, 0.8333, 0.3729], ["C", 0.0, 0.3333, 0.3729], ["H", 0.1667, 0.6667, 0.349], ["H", 0.3333, 0.0, 0.349], ["H", 0.1667, 0.1667, 0.349], ["H", 0.3333, 0.5, 0.349], ["H", 0.5, 0.8333, 0.349], ["H", 0.5, 0.3333, 0.349], ["H", 0.6667, 0.6667, 0.349], ["H", 0.8333, 0.0, 0.349], ["H", 0.6667, 0.1667, 0.349], ["H", 0.8333, 0.5, 0.349], ["H", 0.0, 0.8333, 0.349], ["H", 0.0, 0.3333, 0.349], ["Si", 0.0068, 0.5062, 1.0], ["Si", 0.1671, 0.8363, 0.0013], ["Si", 0.0047, 0.0081, 0.9992], ["Si", 0.1727, 0.3417, 0.0019], ["Si", 0.3445, 0.6753, 0.9982], ["Si", 0.3314, 0.1698, 0.999], ["Si", 0.5092, 0.5027, 0.9997], ["Si", 0.6711, 0.8348, 0.0002], ["Si", 0.5001, 0.0063, 0.9996], ["Si", 0.6666, 0.3351, 0.0022], ["Si", 0.8343, 0.6682, 0.9997], ["Si", 0.8416, 0.1803, 0.9965], ["C", 0.1745, 0.6718, 0.0136], ["C", 0.3337, 0.0042, 0.0138], ["C", 0.1696, 0.1718, 0.0149], ["C", 0.3421, 0.508, 0.0131], ["C", 0.5053, 0.8407, 0.0135], ["C", 0.498, 0.3326, 0.0148], ["C", 0.6712, 0.67, 0.0149], ["C", 0.8366, 0.008, 0.0117], ["C", 0.6711, 0.1689, 0.0129], ["C", 0.837, 0.5033, 0.0148], ["C", 0.0, 0.8376, 0.0137], ["C", 0.0031, 0.3392, 0.0144], ["Si", 0.1683, 0.6672, 0.0559], ["Si", 0.3333, 0.0009, 0.0561], ["Si", 0.1674, 0.1673, 0.0564], ["Si", 0.3353, 0.5019, 0.0558], ["Si", 0.5006, 0.8345, 0.0558], ["Si", 0.4988, 0.333, 0.0564], ["Si", 0.6677, 0.667, 0.0564], ["Si", 0.834, 0.0021, 0.0552], ["Si", 0.6682, 0.1666, 0.0557], ["Si", 0.8341, 0.5008, 0.0563], ["Si", 0.9994, 0.834, 0.056], ["Si", 0.9995, 0.3339, 0.0562], ["C", 0.1667, 0.5, 0.0701], ["C", 0.3333, 0.8333, 0.0701], ["C", 0.1667, 1.0, 0.0701], ["C", 0.3333, 0.3333, 0.0701], ["C", 0.5, 0.6667, 0.0701], ["C", 0.5, 0.1667, 0.0701], ["C", 0.6667, 0.5, 0.0701], ["C", 0.8333, 0.8333, 0.0701], ["C", 0.6667, 1.0, 0.0701], ["C", 0.8333, 0.3333, 0.0701], ["C", 0.0, 0.6667, 0.0701], ["C", 0.0, 0.1667, 0.0701], ["Si", 0.1667, 0.5, 0.1124], ["Si", 0.3333, 0.8333, 0.1124], ["Si", 0.1667, 1.0, 0.1124], ["Si", 0.3333, 0.3333, 0.1124], ["Si", 0.5, 0.6667, 0.1124], ["Si", 0.5, 0.1667, 0.1124], ["Si", 0.6667, 0.5, 0.1124], ["Si", 0.8333, 0.8333, 0.1124], ["Si", 0.6667, 1.0, 0.1124], ["Si", 0.8333, 0.3333, 0.1124], ["Si", 0.0, 0.6667, 0.1124], ["Si", 0.0, 0.1667, 0.1124], ["C", 0.1667, 0.6667, 0.1265], ["C", 0.3333, 0.0, 0.1265], ["C", 0.1667, 0.1667, 0.1265], ["C", 0.3333, 0.5, 0.1265], ["C", 0.5, 0.8333, 0.1265], ["C", 0.5, 0.3333, 0.1265], ["C", 0.6667, 0.6667, 0.1265], ["C", 0.8333, 0.0, 0.1265], ["C", 0.6667, 0.1667, 0.1265], ["C", 0.8333, 0.5, 0.1265], ["C", 0.0, 0.8333, 0.1265], ["C", 0.0, 0.3333, 0.1265], ["Si", 0.1667, 0.6667, 0.1686], ["Si", 0.3333, 0.0, 0.1686], ["Si", 0.1667, 0.1667, 0.1686], ["Si", 0.3333, 0.5, 0.1686], ["Si", 0.5, 0.8333, 0.1686], ["Si", 0.5, 0.3333, 0.1686], ["Si", 0.6667, 0.6667, 0.1686], ["Si", 0.8333, 0.0, 0.1686], ["Si", 0.6667, 0.1667, 0.1686], ["Si", 0.8333, 0.5, 0.1686], ["Si", 0.0, 0.8333, 0.1686], ["Si", 0.0, 0.3333, 0.1686], ["C", 1.0, 0.5, 0.1826], ["C", 0.1667, 0.8333, 0.1826], ["C", 0.0, 0.0, 0.1826], ["C", 0.1667, 0.3333, 0.1826], ["C", 0.3333, 0.6667, 0.1826], ["C", 0.3333, 0.1667, 0.1826], ["C", 0.5, 0.5, 0.1826], ["C", 0.6667, 0.8333, 0.1826], ["C", 0.5, 1.0, 0.1826], ["C", 0.6667, 0.3333, 0.1826], ["C", 0.8333, 0.6667, 0.1826], ["C", 0.8333, 0.1667, 0.1826], ["Si", 1.0, 0.5, 0.2248], ["Si", 0.1667, 0.8333, 0.2248], ["Si", 0.0, 0.0, 0.2248], ["Si", 0.1667, 0.3333, 0.2248], ["Si", 0.3333, 0.6667, 0.2248], ["Si", 0.3333, 0.1667, 0.2248], ["Si", 0.5, 0.5, 0.2248], ["Si", 0.6667, 0.8333, 0.2248], ["Si", 0.5, 1.0, 0.2248], ["Si", 0.6667, 0.3333, 0.2248], ["Si", 0.8333, 0.6667, 0.2248], ["Si", 0.8333, 0.1667, 0.2248], ["C", 0.1667, 0.6667, 0.2389], ["C", 0.3333, 0.0, 0.2389], ["C", 0.1667, 0.1667, 0.2389], ["C", 0.3333, 0.5, 0.2389], ["C", 0.5, 0.8333, 0.2389], ["C", 0.5, 0.3333, 0.2389], ["C", 0.6667, 0.6667, 0.2389], ["C", 0.8333, 0.0, 0.2389], ["C", 0.6667, 0.1667, 0.2389], ["C", 0.8333, 0.5, 0.2389], ["C", 0.0, 0.8333, 0.2389], ["C", 0.0, 0.3333, 0.2389], ["H", 0.1667, 0.6667, 0.2628], ["H", 0.3333, 0.0, 0.2628], ["H", 0.1667, 0.1667, 0.2628], ["H", 0.3333, 0.5, 0.2628], ["H", 0.5, 0.8333, 0.2628], ["H", 0.5, 0.3333, 0.2628], ["H", 0.6667, 0.6667, 0.2628], ["H", 0.8333, 0.0, 0.2628], ["H", 0.6667, 0.1667, 0.2628], ["H", 0.8333, 0.5, 0.2628], ["H", 0.0, 0.8333, 0.2628], ["H", 0.0, 0.3333, 0.2628], ["O", 0.9742, 0.1578, 0.6905], ["N", 0.3979, 0.8174, 0.7618], ["O", 0.3825, 0.5614, 0.7469], ["O", 0.1583, 0.3026, 0.6467], ["O", 0.1868, 0.004, 0.912], ["N", 0.0191, 0.0392, 0.9613], ["Si", 0.4886, 0.1579, 0.6609], ["Si", 0.9231, 0.3832, 0.9366], ["O", 0.9307, 0.006, 0.7421], ["Si", 0.8328, 0.1727, 0.6882], ["O", 0.6403, 0.8342, 0.756], ["N", 0.8403, 0.6526, 0.9608], ["Si", 0.0968, 0.4674, 0.8763], ["O", 0.8322, 0.6381, 0.8557], ["N", 0.0175, 0.5247, 0.9614], ["N", 0.8704, 0.4766, 0.7594], ["O", 0.0766, 0.0893, 0.7886], ["Si", 0.1724, 0.0952, 0.939], ["O", 0.4631, 0.2667, 0.8676], ["Si", 0.872, 0.7513, 0.8283], ["O", 0.3522, 0.1628, 0.6456], ["O", 0.7164, 0.7326, 0.8199], ["O", 0.8766, 0.4441, 0.8218], ["Ge", 0.1569, 0.0204, 0.8126], ["O", 0.5563, 0.1573, 0.9108], ["Si", 0.3048, 0.4162, 0.7273], ["O", 0.3785, 0.6963, 0.9616], ["O", 0.1572, 0.2854, 0.7426], ["O", 0.537, 0.5034, 0.9642], ["O", 0.1427, 0.8203, 0.9649], ["Ge", 0.2214, 0.7934, 0.775], ["O", 0.1656, 0.3418, 0.9659], ["O", 0.7233, 0.3551, 0.8694], ["O", 0.6825, 0.0193, 0.6946], ["O", 0.8123, 0.4281, 0.9226], ["O", 0.5203, 0.8066, 0.8674], ["N", 0.9499, 0.6097, 0.6978], ["O", 0.557, 0.2059, 0.8162], ["O", 0.9077, 0.2778, 0.7852], ["O", 0.2779, 0.465, 0.6948], ["Si", 0.8545, 0.5015, 0.8582], ["Ge", 0.3366, 0.1775, 0.7137], ["O", 0.4952, 0.5585, 0.8576], ["O", 0.8455, 0.6634, 0.6471], ["O", 0.0108, 0.0154, 0.6467], ["Si", 0.0053, 0.674, 0.9498], ["O", 0.1294, 0.2018, 0.9197], ["Ge", 0.6817, 0.481, 0.9458], ["O", 0.4215, 0.3602, 0.7238], ["O", 0.5809, 0.9168, 0.9245], ["O", 0.3072, 0.6374, 0.6471], ["O", 0.1997, 0.1438, 0.6893], ["O", 0.2271, 0.0811, 0.7441], ["Si", 0.3862, 0.5828, 0.6704], ["Si", 0.5537, 0.5915, 0.8237], ["O", 0.4809, 0.0161, 0.9635], ["Si", 0.6499, 0.86, 0.683], ["Si", 0.4644, 0.2741, 0.8317], ["O", 0.6631, 0.8102, 0.9641], ["Si", 0.5865, 0.3032, 0.8928], ["O", 0.6609, 0.1559, 0.7548], ["O", 0.6331, 0.3045, 0.649], ["O", 0.1261, 0.6209, 0.7931], ["O", 0.4636, 0.1431, 0.6971], ["O", 0.0256, 0.3813, 0.908], ["O", 0.8257, 0.1954, 0.6515], ["Ge", 0.3615, 0.8219, 0.8691], ["O", 0.3119, 0.1575, 0.9619], ["Si", 0.9088, 0.2978, 0.8222], ["O", 0.6539, 0.3265, 0.9665], ["Si", 0.5949, 0.0871, 0.8301], ["O", 0.1, 0.7794, 0.748], ["N", 0.8804, 0.2188, 0.956], ["O", 0.5832, 0.4281, 0.9122], ["O", 0.769, 0.1683, 0.8378], ["O", 0.5902, 0.9739, 0.8051], ["Si", 0.9811, 0.653, 0.6633], ["O", 0.1991, 0.8368, 0.8661], ["O", 0.0429, 0.718, 0.9149], ["O", 0.2498, 0.9327, 0.7996], ["O", 0.7582, 0.8274, 0.7023], ["O", 0.4897, 0.7273, 0.69], ["Si", 0.5284, 0.7611, 0.9415], ["O", 0.3436, 0.8828, 0.9108], ["Si", 0.7943, 0.8445, 0.7372], ["Si", 0.4985, 0.0072, 0.9282], ["O", 0.0036, 0.9127, 0.8352], ["O", 0.9907, 0.5175, 0.6469], ["O", 0.4749, 0.5227, 0.6499], ["O", 0.4656, 0.639, 0.8005], ["O", 0.2935, 0.1857, 0.8246], ["Si", 0.447, 0.6418, 0.8809], ["O", 0.0449, 0.3555, 0.8453], ["O", 0.813, 0.7115, 0.7474], ["O", 0.0109, 0.5532, 0.8699], ["O", 0.8578, 0.2799, 0.7173], ["N", 0.2719, 0.6041, 0.8764], ["Si", 0.0321, 0.2028, 0.9483], ["O", 0.9236, 0.6883, 0.8008], ["O", 0.1285, 0.7999, 0.6486], ["O", 0.6784, 0.8566, 0.648], ["O", 0.5388, 0.4354, 0.8156], ["Ge", 0.5749, 0.9799, 0.7672], ["Si", 0.8305, 0.3002, 0.7528], ["Si", 0.1796, 0.8591, 0.9013], ["O", 0.5025, 0.6475, 0.9148], ["Si", 0.0896, 0.1578, 0.6677], ["O", 0.4931, 0.0169, 0.6479], ["Si", 0.951, 0.5577, 0.7923], ["Si", 0.097, 0.1163, 0.7533], ["O", 0.4716, 0.0038, 0.8544], ["Si", 0.4654, 0.6988, 0.7675], ["Ge", 0.9271, 0.6399, 0.7336]]}, "structure_after_r2scan": {"lattice_angstrom": [[9.228, 5.328, 0.0], [-9.228, 5.328, 0.0], [0.0, 0.0, 44.794]], "sites_fractional": [["Si", 0.9968, 0.4995, 0.6111], ["Si", 0.1585, 0.8266, 0.6123], ["Si", 0.9992, 0.9981, 0.6104], ["Si", 0.1629, 0.3259, 0.6108], ["Si", 0.3249, 0.6592, 0.6114], ["Si", 0.3331, 0.164, 0.6096], ["Si", 0.4934, 0.5015, 0.613], ["Si", 0.6679, 0.8355, 0.6121], ["Si", 0.4959, 0.9969, 0.611], ["Si", 0.6617, 0.3306, 0.6119], ["Si", 0.8308, 0.6641, 0.6112], ["Si", 0.8296, 0.1702, 0.6144], ["C", 0.164, 0.6648, 0.5971], ["C", 0.328, 0.9938, 0.5975], ["C", 0.1663, 0.1633, 0.5965], ["C", 0.3278, 0.4954, 0.5974], ["C", 0.4967, 0.8295, 0.5991], ["C", 0.4982, 0.3366, 0.598], ["C", 0.6635, 0.666, 0.599], ["C", 0.8324, 0.0035, 0.5988], ["C", 0.6641, 0.1649, 0.5979], ["C", 0.8279, 0.4956, 0.5974], ["C", 0.9962, 0.8314, 0.597], ["C", 0.9972, 0.3315, 0.5989], ["Si", 0.1664, 0.6666, 0.5554], ["Si", 0.3316, 0.9979, 0.5555], ["Si", 0.167, 0.166, 0.555], ["Si", 0.3322, 0.4988, 0.5555], ["Si", 0.4993, 0.8327, 0.556], ["Si", 0.5002, 0.3349, 0.5557], ["Si", 0.6661, 0.6662, 0.5561], ["Si", 0.833, 0.0012, 0.556], ["Si", 0.667, 0.1666, 0.5558], ["Si", 0.8318, 0.4987, 0.5556], ["Si", 0.9996, 0.8331, 0.5554], ["Si", 0.999, 0.3327, 0.556], ["C", 0.1667, 0.5, 0.5416], ["C", 0.3333, 0.8333, 0.5416], ["C", 0.1667, 1.0, 0.5416], ["C", 0.3333, 0.3333, 0.5416], ["C", 0.5, 0.6667, 0.5416], ["C", 0.5, 0.1667, 0.5416], ["C", 0.6667, 0.5, 0.5416], ["C", 0.8333, 0.8333, 0.5416], ["C", 0.6667, 1.0, 0.5416], ["C", 0.8333, 0.3333, 0.5416], ["C", 0.0, 0.6667, 0.5416], ["C", 0.0, 0.1667, 0.5416], ["Si", 0.1667, 0.5, 0.4994], ["Si", 0.3333, 0.8333, 0.4994], ["Si", 0.1667, 1.0, 0.4994], ["Si", 0.3333, 0.3333, 0.4994], ["Si", 0.5, 0.6667, 0.4994], ["Si", 0.5, 0.1667, 0.4994], ["Si", 0.6667, 0.5, 0.4994], ["Si", 0.8333, 0.8333, 0.4994], ["Si", 0.6667, 1.0, 0.4994], ["Si", 0.8333, 0.3333, 0.4994], ["Si", 0.0, 0.6667, 0.4994], ["Si", 0.0, 0.1667, 0.4994], ["C", 0.1667, 0.6667, 0.4853], ["C", 0.3333, 0.0, 0.4853], ["C", 0.1667, 0.1667, 0.4853], ["C", 0.3333, 0.5, 0.4853], ["C", 0.5, 0.8333, 0.4853], ["C", 0.5, 0.3333, 0.4853], ["C", 0.6667, 0.6667, 0.4853], ["C", 0.8333, 0.0, 0.4853], ["C", 0.6667, 0.1667, 0.4853], ["C", 0.8333, 0.5, 0.4853], ["C", 0.0, 0.8333, 0.4853], ["C", 0.0, 0.3333, 0.4853], ["Si", 0.1667, 0.6667, 0.4431], ["Si", 0.3333, 0.0, 0.4431], ["Si", 0.1667, 0.1667, 0.4431], ["Si", 0.3333, 0.5, 0.4431], ["Si", 0.5, 0.8333, 0.4431], ["Si", 0.5, 0.3333, 0.4431], ["Si", 0.6667, 0.6667, 0.4431], ["Si", 0.8333, 0.0, 0.4431], ["Si", 0.6667, 0.1667, 0.4431], ["Si", 0.8333, 0.5, 0.4431], ["Si", 0.0, 0.8333, 0.4431], ["Si", 0.0, 0.3333, 0.4431], ["C", 1.0, 0.5, 0.4292], ["C", 0.1667, 0.8333, 0.4292], ["C", 0.0, 0.0, 0.4292], ["C", 0.1667, 0.3333, 0.4292], ["C", 0.3333, 0.6667, 0.4292], ["C", 0.3333, 0.1667, 0.4292], ["C", 0.5, 0.5, 0.4292], ["C", 0.6667, 0.8333, 0.4292], ["C", 0.5, 1.0, 0.4292], ["C", 0.6667, 0.3333, 0.4292], ["C", 0.8333, 0.6667, 0.4292], ["C", 0.8333, 0.1667, 0.4292], ["Si", 1.0, 0.5, 0.3869], ["Si", 0.1667, 0.8333, 0.3869], ["Si", 0.0, 0.0, 0.3869], ["Si", 0.1667, 0.3333, 0.3869], ["Si", 0.3333, 0.6667, 0.3869], ["Si", 0.3333, 0.1667, 0.3869], ["Si", 0.5, 0.5, 0.3869], ["Si", 0.6667, 0.8333, 0.3869], ["Si", 0.5, 1.0, 0.3869], ["Si", 0.6667, 0.3333, 0.3869], ["Si", 0.8333, 0.6667, 0.3869], ["Si", 0.8333, 0.1667, 0.3869], ["C", 0.1667, 0.6667, 0.3729], ["C", 0.3333, 0.0, 0.3729], ["C", 0.1667, 0.1667, 0.3729], ["C", 0.3333, 0.5, 0.3729], ["C", 0.5, 0.8333, 0.3729], ["C", 0.5, 0.3333, 0.3729], ["C", 0.6667, 0.6667, 0.3729], ["C", 0.8333, 0.0, 0.3729], ["C", 0.6667, 0.1667, 0.3729], ["C", 0.8333, 0.5, 0.3729], ["C", 0.0, 0.8333, 0.3729], ["C", 0.0, 0.3333, 0.3729], ["H", 0.1667, 0.6667, 0.349], ["H", 0.3333, 0.0, 0.349], ["H", 0.1667, 0.1667, 0.349], ["H", 0.3333, 0.5, 0.349], ["H", 0.5, 0.8333, 0.349], ["H", 0.5, 0.3333, 0.349], ["H", 0.6667, 0.6667, 0.349], ["H", 0.8333, 0.0, 0.349], ["H", 0.6667, 0.1667, 0.349], ["H", 0.8333, 0.5, 0.349], ["H", 0.0, 0.8333, 0.349], ["H", 0.0, 0.3333, 0.349], ["Si", 0.0025, 0.5014, 0.9993], ["Si", 0.1648, 0.8322, 0.0012], ["Si", 0.0039, 0.0049, 0.9995], ["Si", 0.1709, 0.3387, 0.002], ["Si", 0.3431, 0.6727, 0.9986], ["Si", 0.33, 0.1666, 0.9993], ["Si", 0.5034, 0.5005, 0.0013], ["Si", 0.6697, 0.8323, 0.0007], ["Si", 0.4987, 0.0033, 0.9998], ["Si", 0.6653, 0.3344, 0.0019], ["Si", 0.8331, 0.6665, 0.0002], ["Si", 0.8406, 0.1759, 0.9965], ["C", 0.1718, 0.6678, 0.0131], ["C", 0.3318, 0.0007, 0.0136], ["C", 0.1687, 0.1697, 0.015], ["C", 0.3382, 0.5052, 0.0138], ["C", 0.5044, 0.8388, 0.0137], ["C", 0.4967, 0.3309, 0.0148], ["C", 0.6693, 0.6674, 0.0152], ["C", 0.8355, 0.0048, 0.0119], ["C", 0.6699, 0.1679, 0.0124], ["C", 0.8356, 0.5013, 0.0147], ["C", 0.9994, 0.8354, 0.0139], ["C", 0.0014, 0.3365, 0.0141], ["Si", 0.1678, 0.6663, 0.0558], ["Si", 0.3327, 0.0001, 0.0561], ["Si", 0.1673, 0.1669, 0.0564], ["Si", 0.3343, 0.5012, 0.0562], ["Si", 0.5005, 0.8342, 0.056], ["Si", 0.4984, 0.3323, 0.0565], ["Si", 0.6676, 0.6666, 0.0567], ["Si", 0.8338, 0.0016, 0.0553], ["Si", 0.6681, 0.1665, 0.0556], ["Si", 0.8339, 0.5003, 0.0563], ["Si", 0.9992, 0.8337, 0.0561], ["Si", 0.9992, 0.3336, 0.0561], ["C", 0.1667, 0.5, 0.0701], ["C", 0.3333, 0.8333, 0.0701], ["C", 0.1667, 1.0, 0.0701], ["C", 0.3333, 0.3333, 0.0701], ["C", 0.5, 0.6667, 0.0701], ["C", 0.5, 0.1667, 0.0701], ["C", 0.6667, 0.5, 0.0701], ["C", 0.8333, 0.8333, 0.0701], ["C", 0.6667, 1.0, 0.0701], ["C", 0.8333, 0.3333, 0.0701], ["C", 0.0, 0.6667, 0.0701], ["C", 0.0, 0.1667, 0.0701], ["Si", 0.1667, 0.5, 0.1124], ["Si", 0.3333, 0.8333, 0.1124], ["Si", 0.1667, 1.0, 0.1124], ["Si", 0.3333, 0.3333, 0.1124], ["Si", 0.5, 0.6667, 0.1124], ["Si", 0.5, 0.1667, 0.1124], ["Si", 0.6667, 0.5, 0.1124], ["Si", 0.8333, 0.8333, 0.1124], ["Si", 0.6667, 1.0, 0.1124], ["Si", 0.8333, 0.3333, 0.1124], ["Si", 0.0, 0.6667, 0.1124], ["Si", 0.0, 0.1667, 0.1124], ["C", 0.1667, 0.6667, 0.1265], ["C", 0.3333, 0.0, 0.1265], ["C", 0.1667, 0.1667, 0.1265], ["C", 0.3333, 0.5, 0.1265], ["C", 0.5, 0.8333, 0.1265], ["C", 0.5, 0.3333, 0.1265], ["C", 0.6667, 0.6667, 0.1265], ["C", 0.8333, 0.0, 0.1265], ["C", 0.6667, 0.1667, 0.1265], ["C", 0.8333, 0.5, 0.1265], ["C", 0.0, 0.8333, 0.1265], ["C", 0.0, 0.3333, 0.1265], ["Si", 0.1667, 0.6667, 0.1686], ["Si", 0.3333, 0.0, 0.1686], ["Si", 0.1667, 0.1667, 0.1686], ["Si", 0.3333, 0.5, 0.1686], ["Si", 0.5, 0.8333, 0.1686], ["Si", 0.5, 0.3333, 0.1686], ["Si", 0.6667, 0.6667, 0.1686], ["Si", 0.8333, 0.0, 0.1686], ["Si", 0.6667, 0.1667, 0.1686], ["Si", 0.8333, 0.5, 0.1686], ["Si", 0.0, 0.8333, 0.1686], ["Si", 0.0, 0.3333, 0.1686], ["C", 1.0, 0.5, 0.1826], ["C", 0.1667, 0.8333, 0.1826], ["C", 0.0, 0.0, 0.1826], ["C", 0.1667, 0.3333, 0.1826], ["C", 0.3333, 0.6667, 0.1826], ["C", 0.3333, 0.1667, 0.1826], ["C", 0.5, 0.5, 0.1826], ["C", 0.6667, 0.8333, 0.1826], ["C", 0.5, 1.0, 0.1826], ["C", 0.6667, 0.3333, 0.1826], ["C", 0.8333, 0.6667, 0.1826], ["C", 0.8333, 0.1667, 0.1826], ["Si", 1.0, 0.5, 0.2248], ["Si", 0.1667, 0.8333, 0.2248], ["Si", 0.0, 0.0, 0.2248], ["Si", 0.1667, 0.3333, 0.2248], ["Si", 0.3333, 0.6667, 0.2248], ["Si", 0.3333, 0.1667, 0.2248], ["Si", 0.5, 0.5, 0.2248], ["Si", 0.6667, 0.8333, 0.2248], ["Si", 0.5, 1.0, 0.2248], ["Si", 0.6667, 0.3333, 0.2248], ["Si", 0.8333, 0.6667, 0.2248], ["Si", 0.8333, 0.1667, 0.2248], ["C", 0.1667, 0.6667, 0.2389], ["C", 0.3333, 0.0, 0.2389], ["C", 0.1667, 0.1667, 0.2389], ["C", 0.3333, 0.5, 0.2389], ["C", 0.5, 0.8333, 0.2389], ["C", 0.5, 0.3333, 0.2389], ["C", 0.6667, 0.6667, 0.2389], ["C", 0.8333, 0.0, 0.2389], ["C", 0.6667, 0.1667, 0.2389], ["C", 0.8333, 0.5, 0.2389], ["C", 0.0, 0.8333, 0.2389], ["C", 0.0, 0.3333, 0.2389], ["H", 0.1667, 0.6667, 0.2628], ["H", 0.3333, 0.0, 0.2628], ["H", 0.1667, 0.1667, 0.2628], ["H", 0.3333, 0.5, 0.2628], ["H", 0.5, 0.8333, 0.2628], ["H", 0.5, 0.3333, 0.2628], ["H", 0.6667, 0.6667, 0.2628], ["H", 0.8333, 0.0, 0.2628], ["H", 0.6667, 0.1667, 0.2628], ["H", 0.8333, 0.5, 0.2628], ["H", 0.0, 0.8333, 0.2628], ["H", 0.0, 0.3333, 0.2628], ["O", 0.9764, 0.1502, 0.6909], ["N", 0.4093, 0.8086, 0.7634], ["O", 0.3889, 0.5509, 0.7477], ["O", 0.1586, 0.2986, 0.6471], ["O", 0.1862, 0.9931, 0.9126], ["N", 0.0211, 0.0348, 0.9615], ["Si", 0.4925, 0.1559, 0.6605], ["Si", 0.9179, 0.3678, 0.9354], ["O", 0.9394, 0.9969, 0.7441], ["Si", 0.8352, 0.165, 0.688], ["O", 0.6499, 0.8245, 0.7572], ["N", 0.8349, 0.6509, 0.9606], ["Si", 0.1055, 0.4561, 0.8765], ["O", 0.8506, 0.6352, 0.8555], ["N", 0.0013, 0.5135, 0.9601], ["N", 0.8819, 0.4686, 0.7594], ["O", 0.1015, 0.0938, 0.7892], ["Si", 0.1729, 0.0869, 0.9392], ["O", 0.4881, 0.2661, 0.8709], ["Si", 0.8848, 0.7447, 0.8276], ["O", 0.3551, 0.161, 0.6459], ["O", 0.727, 0.7207, 0.8197], ["O", 0.8911, 0.437, 0.8213], ["Ge", 0.1736, 0.0167, 0.8133], ["O", 0.5609, 0.1478, 0.9115], ["Si", 0.3109, 0.4085, 0.7272], ["O", 0.3781, 0.6905, 0.962], ["O", 0.164, 0.2775, 0.7427], ["O", 0.5203, 0.5031, 0.9651], ["O", 0.1354, 0.8109, 0.9649], ["Ge", 0.2329, 0.7859, 0.775], ["O", 0.1653, 0.3378, 0.9659], ["O", 0.7369, 0.3514, 0.867], ["O", 0.6871, 0.0104, 0.6952], ["O", 0.7957, 0.3873, 0.9188], ["O", 0.5276, 0.7997, 0.8688], ["N", 0.9555, 0.6123, 0.6976], ["O", 0.5671, 0.1964, 0.8176], ["O", 0.9179, 0.2688, 0.7853], ["O", 0.2831, 0.4601, 0.6951], ["Si", 0.8703, 0.497, 0.8568], ["Ge", 0.3405, 0.1698, 0.713], ["O", 0.51, 0.5555, 0.8585], ["O", 0.8466, 0.6611, 0.6472], ["O", 0.0128, 0.0111, 0.6467], ["Si", 0.9982, 0.6677, 0.9492], ["O", 0.1326, 0.1949, 0.9199], ["Ge", 0.6634, 0.4896, 0.9479], ["O", 0.4265, 0.3519, 0.7235], ["O", 0.5812, 0.9083, 0.9249], ["O", 0.3119, 0.6358, 0.6478], ["O", 0.2014, 0.1384, 0.6895], ["O", 0.2339, 0.0707, 0.7434], ["Si", 0.3899, 0.5777, 0.6704], ["Si", 0.5644, 0.5805, 0.8244], ["O", 0.4797, 0.009, 0.9637], ["Si", 0.6562, 0.8518, 0.6834], ["Si", 0.4794, 0.2654, 0.8353], ["O", 0.6629, 0.8062, 0.9648], ["Si", 0.6236, 0.31, 0.8962], ["O", 0.6705, 0.1456, 0.7562], ["O", 0.6357, 0.3032, 0.6487], ["O", 0.1396, 0.6136, 0.7934], ["O", 0.47, 0.1393, 0.6965], ["O", 0.0315, 0.3721, 0.9083], ["O", 0.8267, 0.1893, 0.6517], ["Ge", 0.3674, 0.8124, 0.8696], ["O", 0.3121, 0.1527, 0.962], ["Si", 0.9183, 0.2875, 0.8223], ["O", 0.6535, 0.3365, 0.966], ["Si", 0.6048, 0.0776, 0.8312], ["O", 0.1098, 0.7682, 0.7482], ["N", 0.8814, 0.2102, 0.956], ["O", 0.5976, 0.4353, 0.9122], ["O", 0.7798, 0.1598, 0.8386], ["O", 0.6029, 0.9646, 0.8064], ["Si", 0.9833, 0.6518, 0.6629], ["O", 0.2046, 0.8272, 0.8663], ["O", 0.0395, 0.7097, 0.9143], ["O", 0.2631, 0.9273, 0.7993], ["O", 0.7656, 0.8215, 0.7031], ["O", 0.4968, 0.7186, 0.6908], ["Si", 0.5281, 0.7538, 0.9421], ["O", 0.344, 0.8728, 0.9115], ["Si", 0.8032, 0.8365, 0.738], ["Si", 0.4997, 0.999, 0.9285], ["O", 0.0143, 0.9068, 0.834], ["O", 0.9913, 0.5152, 0.6469], ["O", 0.4763, 0.5167, 0.6498], ["O", 0.4753, 0.6267, 0.801], ["O", 0.306, 0.1715, 0.8295], ["Si", 0.4563, 0.6343, 0.8815], ["O", 0.0538, 0.3448, 0.8456], ["O", 0.8215, 0.7036, 0.7483], ["O", 0.0236, 0.5456, 0.8699], ["O", 0.8606, 0.2718, 0.7174], ["N", 0.2806, 0.5941, 0.8769], ["Si", 0.0347, 0.1975, 0.9482], ["O", 0.9372, 0.6803, 0.8006], ["O", 0.1302, 0.7983, 0.6485], ["O", 0.6819, 0.8501, 0.6484], ["O", 0.5468, 0.4231, 0.8174], ["Ge", 0.5866, 0.9695, 0.7686], ["Si", 0.8382, 0.2912, 0.7532], ["Si", 0.1814, 0.8499, 0.9013], ["O", 0.5084, 0.6409, 0.9158], ["Si", 0.0921, 0.153, 0.6677], ["O", 0.4953, 0.0142, 0.6478], ["Si", 0.9651, 0.5504, 0.7919], ["Si", 0.1082, 0.1097, 0.7537], ["O", 0.4785, 0.9929, 0.855], ["Si", 0.473, 0.6875, 0.7683], ["Ge", 0.9353, 0.6333, 0.7339]]}, "definitions": "The barrier for holes is the channel's valence edge less the insulator's, and that for electrons is the insulator's conduction edge less the channel's. By our own rule, the glass's valence edge passes over one filled level for every 20 anions, which in oxides usually puts it 0.2 to 0.7 eV under the highest, and with nitrogen can put it further. Its conduction edge passes over up to as many empty levels that are spread over fewer than ten atoms.", "run_times": ["r²SCAN and HSE06 on the channel's crystal (8 atoms): 8 s on 16 vCPUs (Intel Xeon).", "melt, quench and vibrations of the glass with PET-MAD, 6 runs (116 atoms): 2,434 to 2,591 s each on 4 vCPUs (AMD EPYC).", "r²SCAN relaxation of the glass in the DFT code, with no result: 590 s on 16 vCPUs (AMD EPYC).", "r²SCAN relaxation of the glass in the DFT code, 5 runs (116 atoms): 191 to 899 s each on 16 vCPUs (AMD EPYC).", "levels of the glass in the DFT code, once with HSE06 and twice with dielectric-dependent PBE0, 5 runs (116 atoms): 229 to 777 s each on 16 vCPUs (AMD EPYC, Intel Xeon).", "melt and quench of the insulator on the channel with PET-MAD, 10 runs (281 atoms): 717 to 2,177 s each on 16 vCPUs (AMD EPYC, Intel Xeon).", "r²SCAN relaxation of the stack in the DFT code, 10 runs (377 atoms): 164 to 499 s each on 16 vCPUs (AMD EPYC, Intel Xeon)."]}